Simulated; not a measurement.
{"formula": "SrIn3Ga", "space_group": "I4mm", "property": "electric field gradients and quadrupole couplings", "method": {"name": "r²SCAN", "program": "dft", "known_error": "In our tests on 74 crystals, 83 quadrupole couplings of various elements lay typically 10% from the measured ones, and within 25% four times in five, though small ones can be far off."}, "notes": ["The gradients are for atoms at rest. Vzz is the tensor's principal value of largest size. A coupling is the size of eQVzz/h, for the isotope's tabulated quadrupole moment Q (Stone, IAEA, INDC(NDS)-0833, 2021). A site's number counts its element's sites in the structure's order.", "Spin–orbit coupling is left out, which can move the gradients at and beside In. In our tests it moved some heavy elements' by next to nothing, and Bi's in Bi₂Se₃ by over half.", "At Sr, In1 and In2, a coarser mesh of k-points may change the gradient by up to a quarter, or by 0.04 × 10²¹ V/m² where it is small."], "values": {"sites": {"Sr": {"Vzz_1e21_V_per_m2": 1.47, "asymmetry": 0.0, "isotope": "87Sr", "quadrupole_coupling_size_MHz": 10.8, "highest_NQR_line_MHz": 1.81}, "In1": {"Vzz_1e21_V_per_m2": -4.22, "asymmetry": 0.0, "isotope": "115In", "quadrupole_coupling_size_MHz": 78.7, "highest_NQR_line_MHz": 13.1}, "In2": {"Vzz_1e21_V_per_m2": -9.1, "asymmetry": 0.06, "isotope": "115In", "quadrupole_coupling_size_MHz": 170, "highest_NQR_line_MHz": 28.3}, "Ga": {"Vzz_1e21_V_per_m2": -2.04, "asymmetry": 0.0, "Vzz_axis": "along c (towards a neighbouring In)", "isotope": "69Ga", "quadrupole_coupling_size_MHz": 8.42, "highest_NQR_line_MHz": 4.21}}}, "structure": {"cell": {"a": 4.801, "c": 11.68}, "sites": [["Sr", "2a", 0, 0, 0], ["In", "2a", 0, 0, 0.3883], ["In", "4b", 0, 0.5, 0.2411], ["Ga", "2a", 0, 0, 0.614]], "relaxed_in": "r²SCAN", "starting_structure": "a calculated one from the Alexandria database"}, "ground_state": {"method": "r²SCAN", "program": "dft", "energy_above_hull_meV_per_atom": 8, "magnetic_order": "none"}, "notes_on_the_results": {"notes": ["By Löwdin's projections, Ga's p orbital along the axis of Vzz holds 0.77 electrons, and the two across it 0.76 each on average. These counts move charge from anions to cations, so they compare only between sites with like neighbours, and to about 0.03 electron. In our tests an imbalance of under 0.2 electron followed the gradient poorly."]}, "run_times": {"this_property": ["r²SCAN single point with electric field gradients, 2 runs (5 atoms): 28 s (1,600 k-points) and 59 s (3,087 k-points) on 4 vCPUs (AMD EPYC).", "r²SCAN single point (5 atoms, 864 k-points): 24 s on 4 vCPUs (AMD EPYC).", "Together these used 7.4 vCPU-minutes."]}}